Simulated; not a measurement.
{"formula": "HfTiN2", "space_group": "R-3m", "property": "surface energy and work function", "of": {"face": "(1 0 -1 1)", "terminations": ["Hf, with N at 0.66 Å beneath it as cut", "N, with Ti at 0.67 Å beneath it as cut"]}, "method": {"name": "r²SCAN on a slab", "program": "dft", "known_error": "In our r²SCAN tests, work functions were 0.2 eV too low on average and up to 0.7 (37 faces of 16 crystals), and five elements' mean surface energies within 21% of measurement; compounds' are untested."}, "notes": ["The surface stress is rough: in our test on one face of a metal, it went from 0.8 to 1.9 N/m with the mesh and the thickness.", "The slab's two sides differ, so its energy and stress are their means, and any pair of numbers is in the order of the terminations.", "The slab is bare and stoichiometric. A learned potential (PET-OMat) chose its cut and starting positions, from which r²SCAN relaxed it, with its middle held. A reconstruction may have been missed, and no other thickness was tried.", "The values leave out spin–orbit coupling."], "structure": {"cell": {"a": 3.119, "c": 15.106}, "sites": [["Hf", "3a", 0, 0, 0], ["Ti", "3b", 0, 0, 0.5], ["N", "6c", 0, 0, 0.2474]], "relaxed_in": "r²SCAN", "starting_structure": "a calculated one from the Materials Project", "slab": {"atoms": 24, "thickness_A": 16.0, "surface_cell": {"a": 3.12, "b": 5.35, "gamma": 107.0}}}, "values": {"mean_surface_energy_J_per_m2": 2.46, "work_function_eV": [3.72, 4.35], "mean_tensile_surface_stress_averaged_over_directions_N_per_m": 0.5, "outer_atoms_move_out_from_slab_middle_A": [{"Hf": -0.08}, {"N": -0.27}]}, "ground_state": {"method": "r²SCAN", "program": "dft", "energy_above_hull_meV_per_atom": 41, "magnetic_order": "none"}, "notes_on_the_results": {"notes": ["The cut breaks 18.8 Hf–N (2.22 Å), 18.8 Hf–Ti (3.10 Å), 12.5 Hf–Hf (3.12 Å), 12.5 Ti–N (2.18 Å) and 12.5 Ti–Ti (3.12 Å) bonds per nm², for the two new faces together.", "Another cut of this face gives 2.41 J/m²."]}, "run_times": {"this_property": ["The learned potential PET-OMat, first guess at the structure, which DFT may not use (4 atoms): 7 s on 4 vCPUs (Intel Xeon).", "The learned potential PET-OMat, screening and relaxations of candidate slabs, 3 runs (at most 112 atoms): from 27 s (1 face) to 54 s (12 faces) on 16 vCPUs, summing to 1.9 min.", "r²SCAN relaxation in a fixed cell (28 atoms, 72 k-points, cell with vacuum, 6 steps): 4.2 min on 4 vCPUs (AMD EPYC 7R13).", "r²SCAN single point, 2 runs: 66 s (4 atoms, 4,860 k-points) and 79 s (28 atoms, 162 k-points, cell with vacuum) on 4 vCPUs.", "r²SCAN relaxation in a fixed cell, 3 runs (cell with vacuum): from 25 s (24 atoms, 84 k-points, 5 steps) to 80 s (48 atoms, 42 k-points, 6 steps) on 16 vCPUs (AMD EPYC), summing to 2.9 min.", "r²SCAN single point, 5 runs: from 31 s (24 atoms, 180 k-points, cell with vacuum) to 93 s (48 atoms, 99 k-points, cell with vacuum) on 16 vCPUs (AMD EPYC), summing to 4.3 min.", "r²SCAN single point (4 atoms, 4,950 k-points): 48 s on 4 vCPUs (AMD EPYC).", "Together these used 2.9 vCPU-hours.", "These runs were for 4 cuts of its faces together."]}}